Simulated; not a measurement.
{"formula": "YScF6", "space_group": "Fm-3m", "property": "elastic stiffness", "method": {"name": "r²SCAN, from the stresses under strains of about 1% with the atoms relaxed, at 0 K", "program": "dft", "known_error": "In our tests of r²SCAN on semiconductors and insulators without moments, the bulk modulus was typically 6% from the measured one (167 crystals), and the shear modulus 4%, mostly too high (57)."}, "notes": ["The constants are the independent ones, in Voigt's notation.", "The first three moduli are a polycrystal's, as Hill's means of Reuss's and Voigt's bounds, and they give the sound speeds and the Debye temperature. The hydrostatic bulk modulus is a single crystal's, in the limit of zero pressure. The minimum conductivity is Cahill's estimate of what vibrations alone would carry in the same solid fully disordered, at high temperature, and isn't the crystal's.", "An elastically stable crystal can still have unstable vibrations.", "The remaining notes are on the crystal's structure and ground state.", "The gap of a halide in r²SCAN is typically 25 to 35% too narrow, by our tests."], "caution": "Some of these results are doubtful; see the notes after them.", "structure": {"cell": {"a": 8.383}, "sites": [["Y", "4a", 0, 0, 0], ["Sc", "4b", 0.5, 0.5, 0.5], ["F", "24e", 0.2594, 0, 0]], "relaxed_in": "r²SCAN", "starting_structure": "a calculated one from the Alexandria database"}, "values": {"bulk_modulus_GPa": 87.1, "shear_modulus_GPa": 35.7, "young_modulus_GPa": 94.2, "poisson_ratio": 0.32, "elastically_stable": true, "elastic_constants_GPa": {"C11": 230, "C12": 15.4, "C44": 13.3}, "density_g_per_cm3": 2.79, "hydrostatic_bulk_modulus_GPa": 87.1, "bulk_modulus_bounds_GPa": [87.1, 87.1], "shear_modulus_bounds_GPa": [20.4, 51.0], "universal_anisotropy_index": 7.5, "bulk_over_shear_modulus": 2.44, "young_moduli_along_x_y_z_GPa": [228, 228, 228], "linear_compressibilities_along_x_y_z_per_TPa": [3.83, 3.83, 3.83], "longitudinal_sound_speed_km_per_s": 6.94, "transverse_sound_speed_km_per_s": 3.57, "mean_sound_speed_km_per_s": 4.0, "debye_temperature_K": 451, "minimum_lattice_thermal_conductivity_W_per_m_K": 1.1}, "ground_state": {"method": "r²SCAN", "program": "dft", "energy_above_hull_meV_per_atom": 53, "magnetic_order": "none"}, "notes_on_the_results": {"notes": ["The crystal is so anisotropic that its polycrystal's shear modulus, and what follows from that, is only a rough guide."]}, "run_times": {"this_property": ["r²SCAN relaxation in a fixed cell for the elastic constants, 2 runs (8 atoms, 5×5×5 k-mesh, 3 steps): 9 to 12 s each on 4 vCPUs (AMD EPYC)."]}}